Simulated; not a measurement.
{"formula": "Sr2Ta2O7", "space_group": "Cmcm", "property": "shifts of the vibrations at Γ with pressure", "method": {"name": "harmonic modes at Γ, from force constants by perturbation theory in r²SCAN, in cells with 2% less and more volume, with the shape and atoms relaxed", "program": "The DFT code, with our own scripts for the modes and their slopes", "known_error": "In our tests on 14 insulators without moments, half of 62 measured slopes, all under 10 cm⁻¹ per GPa, were met within 0.4, and nine in ten within 1.1."}, "notes": ["A Grüneisen parameter is −d ln ν/d ln V, and a slope is that times the frequency over the bulk modulus, both at zero pressure and 0 K.", "A line whose frequency is imaginary or zero is given no shift.", "In our tests, two codes' Grüneisen parameters differed by up to 0.15 for lines above 170 cm⁻¹, and mostly by up to 0.4 for those from 90 to 150, and none under 90 was compared. For a line near 90 cm⁻¹ that pressure softens fast, they were −5.9 and −4.4.", "Polar modes are taken at their transverse frequencies.", "A negative frequency is an imaginary one.", "Wavevectors q are in the reciprocal axes of the conventional cell.", "The values leave out spin–orbit coupling.", "The remaining notes are on the crystal's structure and ground state.", "In a wide-gap oxide of Ti, V, Nb, Ta, Mo or W, the gap in r²SCAN is typically 0 to 15% below the measured edge of absorption, by our tests."], "caution": "Some of these results are doubtful; see the notes after them.", "structure": {"cell": {"a": 3.958, "b": 27.316, "c": 5.702}, "sites": [["Sr", "4c", 0, 0.2865, 0.25], ["Sr", "4c", 0, 0.5533, 0.25], ["Ta", "4c", 0, 0.1597, 0.25], ["Ta", "4c", 0, 0.945, 0.25], ["O", "4a", 0, 0, 0], ["O", "4c", 0, 0.453, 0.25], ["O", "4c", 0, 0.6493, 0.25], ["O", "8f", 0, 0.0992, 0.0079], ["O", "8f", 0, 0.2063, 0.0119]], "relaxed_in": "r²SCAN", "starting_structure": "a calculated one from the Materials Project"}, "values": {"highest_mode_slope_cm-1_per_GPa": 6.6, "highest_mode_gruneisen_parameter": 1.01, "least_gruneisen_parameter_of_modes_from_50_cm-1": -0.33, "modes": [{"frequency_cm-1": -15, "symmetry": "B1u", "allowed_in": "infrared", "gruneisen_parameter": null, "slope_cm-1_per_GPa": null, "kinetic_energy_and_motion": "O 56%, Sr 36%"}, {"frequency_cm-1": 58, "symmetry": "B1g", "allowed_in": "Raman", "gruneisen_parameter": 1.5, "slope_cm-1_per_GPa": 0.7, "kinetic_energy_and_motion": "Ta 78%, Sr 16%"}, {"frequency_cm-1": 60, "symmetry": "B3g", "allowed_in": "Raman", "gruneisen_parameter": 1.7, "slope_cm-1_per_GPa": 0.8, "kinetic_energy_and_motion": "Ta 60%, Sr 29%"}, {"frequency_cm-1": 66, "symmetry": "B3u", "allowed_in": "infrared", "gruneisen_parameter": 0.8, "slope_cm-1_per_GPa": 0.4, "kinetic_energy_and_motion": "Ta 72%, Sr 23%"}, {"frequency_cm-1": 81, "symmetry": "B1u", "allowed_in": "infrared", "gruneisen_parameter": 3.3, "slope_cm-1_per_GPa": 2.0, "kinetic_energy_and_motion": "O 77%"}, {"frequency_cm-1": 83, "symmetry": "B1g", "allowed_in": "Raman", "gruneisen_parameter": 1.1, "slope_cm-1_per_GPa": 0.7, "kinetic_energy_and_motion": "Ta 84%"}, {"frequency_cm-1": 90, "symmetry": "B3g", "allowed_in": "Raman", "gruneisen_parameter": 1.4, "slope_cm-1_per_GPa": 1.0, "kinetic_energy_and_motion": "Sr 57%, Ta 35%"}, {"frequency_cm-1": 98, "symmetry": "B1u", "allowed_in": "infrared", "gruneisen_parameter": 3.4, "slope_cm-1_per_GPa": 2.5, "kinetic_energy_and_motion": "Sr 59%, O 30%"}, {"frequency_cm-1": 101, "symmetry": "Ag", "allowed_in": "Raman", "gruneisen_parameter": -0.3, "slope_cm-1_per_GPa": -0.2, "kinetic_energy_and_motion": "Sr 56%, Ta 37%"}, {"frequency_cm-1": 105, "symmetry": "B3u", "allowed_in": "infrared", "gruneisen_parameter": 2.5, "slope_cm-1_per_GPa": 2.0, "kinetic_energy_and_motion": "Sr 59%, Ta 32%"}, {"frequency_cm-1": 112, "symmetry": "B2u", "allowed_in": "infrared", "gruneisen_parameter": 2.0, "slope_cm-1_per_GPa": 1.7, "kinetic_energy_and_motion": "Sr 66%, Ta 21%"}, {"frequency_cm-1": 117, "symmetry": "B1g", "allowed_in": "Raman", "gruneisen_parameter": 1.8, "slope_cm-1_per_GPa": 1.6, "kinetic_energy_and_motion": "Sr 78%, Ta 21%"}, {"frequency_cm-1": 121, "symmetry": "B3u", "allowed_in": "infrared", "gruneisen_parameter": 2.1, "slope_cm-1_per_GPa": 1.9, "kinetic_energy_and_motion": "Sr 72%, Ta 20%"}, {"frequency_cm-1": 121, "symmetry": "Ag", "allowed_in": "Raman", "gruneisen_parameter": 1.7, "slope_cm-1_per_GPa": 1.5, "kinetic_energy_and_motion": "Sr 74%, Ta 25%"}, {"frequency_cm-1": 125, "symmetry": "B1u", "allowed_in": "infrared", "gruneisen_parameter": 0.4, "slope_cm-1_per_GPa": 0.4, "kinetic_energy_and_motion": "O 42%, Ta 33%, Sr 26%"}, {"frequency_cm-1": 131, "symmetry": "B2u", "allowed_in": "infrared", "gruneisen_parameter": 1.7, "slope_cm-1_per_GPa": 1.7, "kinetic_energy_and_motion": "Sr 78%, Ta 20%"}, {"frequency_cm-1": 139, "symmetry": "B1g", "allowed_in": "Raman", "gruneisen_parameter": 1.8, "slope_cm-1_per_GPa": 1.9, "kinetic_energy_and_motion": "Sr 84%"}, {"frequency_cm-1": 142, "symmetry": "Ag", "allowed_in": "Raman", "gruneisen_parameter": 2.3, "slope_cm-1_per_GPa": 2.4, "kinetic_energy_and_motion": "Sr 48%, Ta 41%"}, {"frequency_cm-1": 143, "symmetry": "B3g", "allowed_in": "Raman", "gruneisen_parameter": 1.2, "slope_cm-1_per_GPa": 1.2, "kinetic_energy_and_motion": "Sr 61%, O 31%"}, {"frequency_cm-1": 164, "symmetry": "B3g", "allowed_in": "Raman", "gruneisen_parameter": 0.2, "slope_cm-1_per_GPa": 0.3, "kinetic_energy_and_motion": "O 49%, Sr 30%, Ta 21%"}, {"frequency_cm-1": 178, "symmetry": "B2u", "allowed_in": "infrared", "gruneisen_parameter": 1.07, "slope_cm-1_per_GPa": 1.4, "kinetic_energy_and_motion": "Ta 61%, Sr 20%, O 19%"}, {"frequency_cm-1": 183, "symmetry": "B3u", "allowed_in": "infrared", "gruneisen_parameter": 1.87, "slope_cm-1_per_GPa": 2.5, "kinetic_energy_and_motion": "O 76%, Ta 18%"}, {"frequency_cm-1": 199, "symmetry": "Ag", "allowed_in": "Raman", "gruneisen_parameter": 1.5, "slope_cm-1_per_GPa": 2.2, "kinetic_energy_and_motion": "Ta 58%, O 23%, Sr 18%"}, {"frequency_cm-1": 200, "symmetry": "B1u", "allowed_in": "infrared", "gruneisen_parameter": 1.8, "slope_cm-1_per_GPa": 2.7, "kinetic_energy_and_motion": "Ta 49%, O 34%, Sr 18%"}, {"frequency_cm-1": 209, "symmetry": "B3g", "allowed_in": "Raman", "gruneisen_parameter": 0.39, "slope_cm-1_per_GPa": 0.6, "kinetic_energy_and_motion": "O 74%, Ta 23%"}, {"frequency_cm-1": 224, "symmetry": "B1u", "allowed_in": "infrared", "gruneisen_parameter": 2.27, "slope_cm-1_per_GPa": 3.8, "kinetic_energy_and_motion": "O 74%, Sr 19%"}, {"frequency_cm-1": 239, "symmetry": "B1g", "allowed_in": "Raman", "gruneisen_parameter": 1.4, "slope_cm-1_per_GPa": 2.5, "kinetic_energy_and_motion": "O 93%"}, {"frequency_cm-1": 243, "symmetry": "B3g", "allowed_in": "Raman", "gruneisen_parameter": 1.36, "slope_cm-1_per_GPa": 2.5, "kinetic_energy_and_motion": "O 86%"}, {"frequency_cm-1": 245, "symmetry": "Au", "allowed_in": "neither Raman nor infrared", "gruneisen_parameter": -0.33, "slope_cm-1_per_GPa": -0.6, "kinetic_energy_and_motion": "O 100%"}, {"frequency_cm-1": 252, "symmetry": "B1u", "allowed_in": "infrared", "gruneisen_parameter": -0.24, "slope_cm-1_per_GPa": -0.5, "kinetic_energy_and_motion": "O 96%"}, {"frequency_cm-1": 254, "symmetry": "B2u", "allowed_in": "infrared", "gruneisen_parameter": 0.22, "slope_cm-1_per_GPa": 0.4, "kinetic_energy_and_motion": "O 94%"}, {"frequency_cm-1": 278, "symmetry": "B3u", "allowed_in": "infrared", "gruneisen_parameter": 1.23, "slope_cm-1_per_GPa": 2.6, "kinetic_energy_and_motion": "O 94%"}, {"frequency_cm-1": 279, "symmetry": "B2g", "allowed_in": "Raman", "gruneisen_parameter": -0.17, "slope_cm-1_per_GPa": -0.3, "kinetic_energy_and_motion": "O 100%"}, {"frequency_cm-1": 296, "symmetry": "B3g", "allowed_in": "Raman", "gruneisen_parameter": 0.23, "slope_cm-1_per_GPa": 0.5, "kinetic_energy_and_motion": "O 82%"}, {"frequency_cm-1": 305, "symmetry": "B1u", "allowed_in": "infrared", "gruneisen_parameter": 0.01, "slope_cm-1_per_GPa": 0.0, "kinetic_energy_and_motion": "O 84%"}, {"frequency_cm-1": 313, "symmetry": "Au", "allowed_in": "neither Raman nor infrared", "gruneisen_parameter": 0.82, "slope_cm-1_per_GPa": 1.9, "kinetic_energy_and_motion": "O 100%"}, {"frequency_cm-1": 315, "symmetry": "B2u", "allowed_in": "infrared", "gruneisen_parameter": 0.61, "slope_cm-1_per_GPa": 1.4, "kinetic_energy_and_motion": "O 79%, Ta 18%"}, {"frequency_cm-1": 323, "symmetry": "Ag", "allowed_in": "Raman", "gruneisen_parameter": 0.41, "slope_cm-1_per_GPa": 1.0, "kinetic_energy_and_motion": "O 95%"}, {"frequency_cm-1": 333, "symmetry": "Au", "allowed_in": "neither Raman nor infrared", "gruneisen_parameter": 1.07, "slope_cm-1_per_GPa": 2.7, "kinetic_energy_and_motion": "O 100%"}, {"frequency_cm-1": 342, "symmetry": "B3u", "allowed_in": "infrared", "gruneisen_parameter": 1.31, "slope_cm-1_per_GPa": 3.4, "kinetic_energy_and_motion": "O 92%"}, {"frequency_cm-1": 352, "symmetry": "B1g", "allowed_in": "Raman", "gruneisen_parameter": 2.03, "slope_cm-1_per_GPa": 5.3, "kinetic_energy_and_motion": "O 95%"}, {"frequency_cm-1": 354, "symmetry": "B2g", "allowed_in": "Raman", "gruneisen_parameter": 2.07, "slope_cm-1_per_GPa": 5.5, "kinetic_energy_and_motion": "O 100%"}, {"frequency_cm-1": 357, "symmetry": "Ag", "allowed_in": "Raman", "gruneisen_parameter": 0.38, "slope_cm-1_per_GPa": 1.0, "kinetic_energy_and_motion": "O 88%"}, {"frequency_cm-1": 359, "symmetry": "B3g", "allowed_in": "Raman", "gruneisen_parameter": 0.05, "slope_cm-1_per_GPa": 0.1, "kinetic_energy_and_motion": "O 69%, Ta 25%"}, {"frequency_cm-1": 364, "symmetry": "B2u", "allowed_in": "infrared", "gruneisen_parameter": 0.48, "slope_cm-1_per_GPa": 1.3, "kinetic_energy_and_motion": "O 92%"}, {"frequency_cm-1": 427, "symmetry": "Ag", "allowed_in": "Raman", "gruneisen_parameter": 0.51, "slope_cm-1_per_GPa": 1.6, "kinetic_energy_and_motion": "O 95%"}, {"frequency_cm-1": 437, "symmetry": "B2u", "allowed_in": "infrared", "gruneisen_parameter": 0.65, "slope_cm-1_per_GPa": 2.1, "kinetic_energy_and_motion": "O 94%"}, {"frequency_cm-1": 438, "symmetry": "Ag", "allowed_in": "Raman", "gruneisen_parameter": 0.43, "slope_cm-1_per_GPa": 1.4, "kinetic_energy_and_motion": "O 88%"}, {"frequency_cm-1": 461, "symmetry": "B2u", "allowed_in": "infrared", "gruneisen_parameter": 0.45, "slope_cm-1_per_GPa": 1.6, "kinetic_energy_and_motion": "O 99%"}, {"frequency_cm-1": 546, "symmetry": "B1g", "allowed_in": "Raman", "gruneisen_parameter": 1.92, "slope_cm-1_per_GPa": 7.8, "kinetic_energy_and_motion": "O 99%; stretches Ta–O"}, {"frequency_cm-1": 548, "symmetry": "B3u", "allowed_in": "infrared", "gruneisen_parameter": 1.87, "slope_cm-1_per_GPa": 7.7, "kinetic_energy_and_motion": "O 100%; stretches Ta–O"}, {"frequency_cm-1": 568, "symmetry": "B1u", "allowed_in": "infrared", "gruneisen_parameter": 1.56, "slope_cm-1_per_GPa": 6.6, "kinetic_energy_and_motion": "O 100%; stretches Ta–O"}, {"frequency_cm-1": 575, "symmetry": "B1g", "allowed_in": "Raman", "gruneisen_parameter": 1.6, "slope_cm-1_per_GPa": 6.9, "kinetic_energy_and_motion": "O 99%; stretches Ta–O"}, {"frequency_cm-1": 599, "symmetry": "B3u", "allowed_in": "infrared", "gruneisen_parameter": 1.4, "slope_cm-1_per_GPa": 6.3, "kinetic_energy_and_motion": "O 100%; stretches Ta–O"}, {"frequency_cm-1": 608, "symmetry": "B1u", "allowed_in": "infrared", "gruneisen_parameter": 1.68, "slope_cm-1_per_GPa": 7.7, "kinetic_energy_and_motion": "O 96%; stretches Ta–O"}, {"frequency_cm-1": 621, "symmetry": "B2u", "allowed_in": "infrared", "gruneisen_parameter": 1.55, "slope_cm-1_per_GPa": 7.2, "kinetic_energy_and_motion": "O 96%; stretches Ta–O"}, {"frequency_cm-1": 622, "symmetry": "B3g", "allowed_in": "Raman", "gruneisen_parameter": 1.75, "slope_cm-1_per_GPa": 8.2, "kinetic_energy_and_motion": "O 97%; stretches Ta–O"}, {"frequency_cm-1": 681, "symmetry": "B1u", "allowed_in": "infrared", "gruneisen_parameter": 1.44, "slope_cm-1_per_GPa": 7.3, "kinetic_energy_and_motion": "O 94%; stretches Ta–O"}, {"frequency_cm-1": 705, "symmetry": "B3g", "allowed_in": "Raman", "gruneisen_parameter": 1.37, "slope_cm-1_per_GPa": 7.2, "kinetic_energy_and_motion": "O 93%; stretches Ta–O"}, {"frequency_cm-1": 812, "symmetry": "B2u", "allowed_in": "infrared", "gruneisen_parameter": 1.04, "slope_cm-1_per_GPa": 6.3, "kinetic_energy_and_motion": "O 97%; stretches Ta–O"}, {"frequency_cm-1": 829, "symmetry": "Ag", "allowed_in": "Raman", "gruneisen_parameter": 0.87, "slope_cm-1_per_GPa": 5.4, "kinetic_energy_and_motion": "O 94%; stretches Ta–O"}, {"frequency_cm-1": 869, "symmetry": "Ag", "allowed_in": "Raman", "gruneisen_parameter": 1.04, "slope_cm-1_per_GPa": 6.7, "kinetic_energy_and_motion": "O 98%; stretches Ta–O"}, {"frequency_cm-1": 878, "symmetry": "B2u", "allowed_in": "infrared", "gruneisen_parameter": 1.01, "slope_cm-1_per_GPa": 6.6, "kinetic_energy_and_motion": "O 99%; stretches Ta–O"}], "bulk_modulus_GPa": 134, "percent_change_of_axes_for_1_percent_of_volume": {"a": 0.17, "b": 0.52, "c": 0.31}}, "ground_state": {"method": "r²SCAN", "program": "dft", "energy_above_hull_meV_per_atom": 0, "magnetic_order": "none"}, "notes_on_the_results": {"notes": ["The lowest frequency is too near zero to tell whether the crystal would distort, since for such a vibration a real one under 60 cm⁻¹ can't be told from an imaginary one.", "Its harmonic spectrum, by frozen waves, has a mode of 71i cm⁻¹ at q = (1/2, 1/2, 0), so the crystal may distort at 0 K, and all of this is for the undistorted structure."]}, "run_times": {"this_property": ["r²SCAN relaxation in a fixed cell, 6 runs (22 atoms, 160 k-points): from 22 s (4 steps) to 37 s (7 steps) on 16 vCPUs (AMD EPYC), summing to 3.0 min.", "r²SCAN DFPT Γ-point phonons with their ground state, 3 runs (22 atoms, 40 k-points): 49 to 52 s each on 16 vCPUs (AMD EPYC), summing to 2.5 min.", "Together these used 89 vCPU-minutes."]}}